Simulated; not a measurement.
{"subject": "Segregation of Al in place of Ni to the coincidence interface of Pnma NiSi(010) with two sheets of graphene", "series": ["Guests in place of Ni at the coincidence interface of Pnma NiSi(010) with two sheets of graphene, in which the guest changes", "Al in place of Ni at the interfaces of NiSi (MnP type), in which the other material or the faces that meet changes"], "method": "Plane-wave PAW r²SCAN+rVV10, at a cutoff of 480 eV, with no spin–orbit coupling, zero-point energy or entropy. The periodic cell has 214 sites and one guest for every 1.13 nm² of the interface, 7.5 Å from its images. Its size is fixed, and its second interface, whose atoms are held, is 15.1 Å away across the NiSi. The learned potential PET-MAD proposed forms at the interface from 94 starts. r²SCAN+rVV10 relaxed 7 of those forms, mostly the likeliest to be lowest. The perfect crystal, in a cell of 96 sites, was searched likewise. Throughout, the perfect crystal included, the guest replaces one Ni atom. It may prefer another sort of site, which isn't compared here. A guest beside a vacancy wasn't tried, and a large one may lie lower there. Nor was it tried on the sites of the C or inside that, where it may lie lower. Relaxations ran to 0.015 eV/Å, looser than the program's default, on 3 k-points with a Gaussian smearing of 0.25 eV. Each energy is a single point on 24 k-points, at a smearing of 0.15 eV, with a search for lower electronic states, extrapolated to no smearing. In those the program solves a few k-points and interpolates to the rest, which isn't its default, and the search's trials take a coarser mesh. The other cells' meshes are about as dense. The other methods are such single points on r²SCAN+rVV10's lowest structures, scaled to their own volume of NiSi: rev-vdW-DF2 (390 eV, lengths × 1.009) and RPBE+D4 (390 eV, lengths × 0.9953). Neighbours are an element's atoms up to 1.25 times as far as its nearest. A segregation energy is a form's energy less that of the guest's lowest form in the perfect crystal, so a negative one means that the interface binds it. Whether the guest would dissolve or precipitate isn't tested.", "known_errors": "In our tests on 6 cases at interfaces, twice the area moved the lowest segregation energy by 0.04 eV on average (8% of the mean size, and at most 0.11 eV), and the change in the work of separation by 0.07 eV on average (8% of the mean size, and at most 0.18 eV). Harder searches on other potentials found a form over 0.05 eV lower, in the bulk or at the interface, in none of 20 random cases, and on the faces in 4 of 20. None of those tests had a compound wire or SiO2. ", "lab_check": "Too few measurements could be compared to pass or fail our segregation energies at interfaces. Against the only one, a loosely measured enthalpy at Al's interface with Al₂O₃, r²SCAN bound the guest too weakly, by 57% of the measured size.", "clean_interface": {"method": "r²SCAN+rVV10", "surface_cells_of_wire_and_partner": [4, 21], "angle_between_their_shortest_lattice_vectors_deg": 12.6, "wire_strain_percent": 0, "partner_principal_strains_percent": [2.4, 1.0], "wire_thickness_A": 15.1, "partner_thickness_A": 6.9, "wire_atoms_in_a_full_layer": 16, "wire_atoms_added_at_the_interface": 2, "wires_outer_layers": [{"atoms": 18, "spacing_from_the_partners_first_layer_A": 3.51}], "pairs_across_the_interface": {"Ni-C": {"shortest_A": 3.1}, "Si-C": {"shortest_A": 3.19}}, "work_of_separation_J_m2": 0.41, "parted_face": "The faces keep the interface's own arrangement or number of atoms, so they aren't both perfect.", "work_of_adhesion_against_a_perfect_face_J_m2": 0.42, "work_of_parting_one_layer_within_the_wire_J_m2": 3.27, "found_by": "learned potentials' searches over translations and the number of the wire's formula units, with the lowest forms relaxed in r²SCAN+rVV10. The orientation and termination were chosen, and the interface was kept sharp."}, "in_the_perfect_crystal": [{"form": "in place of Ni", "r²SCAN+rVV10": {"site_without_the_guest": {"neighbours": "6 Si at a mean 2.33 Å and 4 Ni at a mean 2.66 Å", "Voronoi_volume_A3": 11.4}, "guest_to_neighbours_A": {"Si": [2.42, 2.49, 2.49, 2.51, 2.51, 2.54], "Ni": [2.54, 2.6, 2.6, 2.66]}, "guest_Voronoi_volume_A3": 12.8, "largest_move_of_the_host_A": 0.18, "guest_Bader_charge_e": 2.13}}], "at_the_interface": [{"form": "in place of Ni, 1.4 Å from the plane", "such_places_per_nm2": 0.88, "r²SCAN+rVV10": {"site_without_the_guest": {"neighbours": "3 Si at a mean 2.22 Å and 4 Ni at a mean 2.54 Å", "Voronoi_volume_A3": 15.2}, "guest_off_that_site_A": 0.56, "guest_to_neighbours_A": {"Ni": [2.37, 2.6], "Si": [2.42, 2.43, 2.8], "C": [2.67, 2.82, 3.12, 3.19]}, "guest_Voronoi_volume_A3": 16.9, "largest_move_of_the_host_A": 0.1, "guest_Bader_charge_e": 1.74, "segregation_energy_eV": -2.05}}, {"form": "in place of Ni, 1.7 Å from the plane (the roomiest site)", "such_places_per_nm2": 0.88, "r²SCAN+rVV10": {"site_without_the_guest": {"neighbours": "4 Si at a mean 2.25 Å and 4 Ni at a mean 2.79 Å", "Voronoi_volume_A3": 16.3}, "guest_off_that_site_A": 0.66, "guest_to_neighbours_A": {"Ni": [2.49, 2.52, 2.6], "Si": [2.59, 2.66, 2.67, 2.87]}, "guest_Voronoi_volume_A3": 19.0, "largest_move_of_the_host_A": 1.12, "guest_Bader_charge_e": 1.6, "segregation_energy_eV": -1.83}}, {"form": "in place of Ni, 1.9 Å from the plane", "such_places_per_nm2": 0.88, "r²SCAN+rVV10": {"site_without_the_guest": {"neighbours": "4 Si at a mean 2.24 Å and 4 Ni at a mean 2.75 Å", "Voronoi_volume_A3": 16.0}, "guest_off_that_site_A": 0.38, "guest_to_neighbours_A": {"Ni": [2.38, 2.49, 2.86], "Si": [2.51, 2.59, 2.61, 2.79]}, "guest_Voronoi_volume_A3": 18.6, "largest_move_of_the_host_A": 0.71, "guest_Bader_charge_e": 1.74, "segregation_energy_eV": -1.81}}, {"form": "in place of Ni, 0.9 Å from the plane", "such_places_per_nm2": 0.88, "r²SCAN+rVV10": {"site_without_the_guest": {"neighbours": "5 Si at a mean 2.33 Å and 3 Ni at a mean 2.67 Å", "Voronoi_volume_A3": 15.1}, "guest_off_that_site_A": 1.03, "guest_to_neighbours_A": {"Ni": [2.32, 2.64], "Si": [2.51, 2.58, 2.86, 2.92, 3.14], "C": [2.75, 3.04, 3.12, 3.2]}, "guest_Voronoi_volume_A3": 17.8, "largest_move_of_the_host_A": 0.89, "guest_Bader_charge_e": 1.7, "segregation_energy_eV": -1.7}}, {"form": "off its site, 0.7 Å from the plane, with one Ni site left empty 2.9 Å away", "such_places_per_nm2": 0.88, "r²SCAN+rVV10": {"site_without_the_guest": {"neighbours": "4 Si at a mean 2.24 Å and 4 Ni at a mean 2.77 Å", "Voronoi_volume_A3": 16.2}, "guest_off_that_site_A": 2.87, "guest_to_neighbours_A": {"Ni": [2.31], "Si": [2.4, 2.53, 2.79], "C": [2.47, 2.82, 2.86, 2.97]}, "guest_Voronoi_volume_A3": 17.2, "largest_move_of_the_host_A": 0.21, "guest_Bader_charge_e": 1.76, "segregation_energy_eV": -1.45}}, {"form": "in place of Ni, 1.1 Å from the plane", "such_places_per_nm2": 0.88, "r²SCAN+rVV10": {"site_without_the_guest": {"neighbours": "5 Si at a mean 2.34 Å and 3 Ni at a mean 2.74 Å", "Voronoi_volume_A3": 15.4}, "guest_off_that_site_A": 0.83, "guest_to_neighbours_A": {"Ni": [2.35], "Si": [2.45, 2.56, 2.65, 2.92], "C": [3.04, 3.06, 3.45, 3.5, 3.57, 3.6]}, "guest_Voronoi_volume_A3": 19.0, "largest_move_of_the_host_A": 0.92, "guest_Bader_charge_e": 1.61, "segregation_energy_eV": -1.44}}, {"form": "in place of Ni, 3.6 Å from the plane (the tightest site)", "such_places_per_nm2": 0.88, "r²SCAN+rVV10": {"site_without_the_guest": {"neighbours": "6 Si at a mean 2.31 Å and 4 Ni at a mean 2.60 Å", "Voronoi_volume_A3": 11.1}, "guest_to_neighbours_A": {"Ni": [2.37, 2.46, 2.68, 2.71], "Si": [2.45, 2.48, 2.51, 2.51, 2.68, 2.81]}, "guest_Voronoi_volume_A3": 13.6, "largest_move_of_the_host_A": 0.7, "guest_Bader_charge_e": 2.07, "segregation_energy_eV": -0.73}}], "lowest_form": {"segregation_energy_eV": {"r²SCAN+rVV10": -2.05, "rev-vdW-DF2": -1.98, "RPBE+D4": -2.04}, "agreement": "The methods agree on the sign. In r²SCAN+rVV10, rev-vdW-DF2 and RPBE+D4 the interface binds the guest. They span 0.07 eV, or 3% of the largest."}, "cohesion": {"method": "The cell is parted between its two materials by 13 Å of vacuum, with a dipole correction, and relaxed. The change in the work of separation is the guest's energy on the faces less that in its lowest form at the interface (Rice and Wang's measure), so a positive one strengthens it and a negative one embrittles it. This is ideal brittle parting, with no plasticity, and it matters only as far as the guest gathers there. r²SCAN+rVV10 relaxed 8 of the potential's forms on the faces. The two materials stay joined at the cell's second interface.", "lab_check": "This sort missed its lab check, of the sign of a guest's effect on adhesion. With the guest in the lowest form that counted on either face, r²SCAN (in some cases r²SCAN+rVV10) had the right sign in 12 of 13 cases where it lowers a measured adhesion, and in 6 of 11 where it raises one (3 of 11 before we found values on oxides' faces unsound, and stopped counting them). With the guest kept on the wire's face those were 9 of 13 and 9 of 11. Most of the measurements are loose, and a bare face can be far more reactive than a real one.", "doubts": ["Some of these results are doubtful; see the notes after them."], "with_the_guest_on_the_face_of_the_wire": {"form": "in place of Ni, 0.5 Å beyond the outermost plane of the face of NiSi", "r²SCAN+rVV10": {"site_without_the_guest": {"neighbours": "3 Si at a mean 2.22 Å and 4 Ni at a mean 2.52 Å"}, "guest_off_that_site_A": 0.61, "guest_to_neighbours_A": {"Ni": [2.37, 2.62, 2.93], "Si": [2.42, 2.44, 2.78]}, "largest_move_of_the_host_A": 0.14, "guest_Bader_charge_e": 1.54, "change_in_work_function_eV": -0.17, "segregation_energy_eV": -2.2}, "change_in_work_of_separation_eV_per_guest": {"r²SCAN+rVV10": -0.15, "rev-vdW-DF2": -0.07, "RPBE+D4": -0.08}, "at_this_coverage": {"r²SCAN+rVV10": {"J_m2": -0.02, "percent_of_the_clean_work": -5.2}}, "agreement": "The methods agree on the sign. In r²SCAN+rVV10, rev-vdW-DF2 and RPBE+D4 it lowers the work of separation of the interface. They span 0.08 eV, or 53% of the largest."}, "with_the_guest_on_the_face_of_the_other_material": {"form": "2.1 Å beyond the outermost plane of the face of C, with one Ni site left empty on the other face", "r²SCAN+rVV10": {"site_without_the_guest": {"neighbours": "3 Si at a mean 2.22 Å and 4 Ni at a mean 2.52 Å"}, "guest_to_neighbours_A": {"C": [2.54, 2.54, 2.55, 2.55, 2.55, 2.55]}, "largest_move_of_the_host_A": 1.41, "guest_Bader_charge_e": 0.83, "change_in_work_function_eV": -0.83, "segregation_energy_eV": 0.78}, "change_in_work_of_separation_eV_per_guest": {"r²SCAN+rVV10": 2.83, "rev-vdW-DF2": 2.4, "RPBE+D4": 2.88}, "at_this_coverage": {"r²SCAN+rVV10": {"J_m2": 0.4, "percent_of_the_clean_work": 97.6}}, "agreement": "The methods agree on the sign. In r²SCAN+rVV10, rev-vdW-DF2 and RPBE+D4 it raises the work of this parting, which isn't the easiest. They span 0.48 eV, or 17% of the largest."}, "notes_on_the_results": {"doubts": ["In RPBE+D4, on the faces, the program questioned a state or an energy (dispersion_reference_change)."]}}, "structure": {"about": "The lowest form at the interface, relaxed in r²SCAN+rVV10, in Å, from the guest outwards. The interface is normal to z.", "cell": [[5.098, 5.557, 0.0], [-10.196, 11.113, 0.0], [0.399, -1.539, 21.963]], "atoms": "Al 0.00 0.00 0.00; Ni -1.50 -1.49 -1.07; Si -0.71 2.10 -0.96; Si 2.28 -0.03 -0.83; Ni 1.11 -2.13 -1.01; C 0.17 0.45 2.63; Si 0.11 -0.93 -2.64; C -0.16 -0.97 2.64; Ni 0.94 1.24 -2.55; Ni -1.58 0.60 -2.60; C -0.89 1.43 2.63; C 1.55 0.89 2.65; C -1.54 -1.41 2.64; Si -3.23 -0.04 -1.01; C 0.90 -1.94 2.66; C -2.26 0.98 2.61; C -2.59 -0.43 2.62; C 2.60 -0.08 2.67; Si -0.71 -3.56 -0.96; Ni 1.08 3.43 -1.13; C 2.27 -1.49 2.67; C -0.56 2.83 2.61; C 1.87 2.30 2.63; Si 3.52 -2.25 -0.57; C 0.81 3.27 2.61; C -1.86 -2.82 2.64; C 0.57 -3.35 2.65; Ni 3.44 0.63 -2.77; Si -2.50 2.76 -2.59; Ni -1.59 4.14 -1.09; Ni 4.57 -0.19 -0.64; Si 2.61 2.76 -2.64; C -3.32 1.95 2.59; Si 1.84 0.02 -4.29; Si 2.55 -2.86 -2.68; C -0.80 -3.79 2.65; Si -0.64 1.85 -4.26; C 3.97 0.36 2.66; Ni -1.54 -1.48 -4.29; C -3.96 -0.88 2.60; C -1.62 3.80 2.59; C 3.32 -2.46 2.66; Ni 0.99 -2.19 -4.33; Ni -4.20 1.28 -2.60; Ni 0.86 -4.39 -2.57; C -2.99 3.36 2.59; C 1.63 -4.32 2.65; Si -3.22 0.02 -4.24; Si 0.00 4.70 -2.59; Ni -4.08 3.38 -1.11; Ni 1.00 3.39 -4.26; C -4.69 1.51 2.59; C 3.00 -3.87 2.66; C -5.02 0.10 2.59; C 5.02 -0.61 2.65; Si -0.68 -3.68 -4.34; Si 4.95 -1.05 -2.72; C 4.70 -2.02 2.66; Ni 3.48 -1.55 -4.37; C -1.29 5.21 2.58; C -0.19 -0.93 5.95; Si 0.03 -0.91 -5.97; C -1.24 0.04 5.93; Ni -1.56 4.06 -4.25; C 1.19 -0.49 5.96; Si 1.73 -5.81 -0.99; Ni 0.90 1.28 -5.97; C -0.92 1.45 5.94; Ni -1.64 0.60 -5.94; C 1.51 0.92 5.95; C 0.46 1.89 5.94; Si -5.84 2.03 -1.00; Ni 5.80 -2.32 -1.09; C -0.51 -2.34 5.95; C 1.30 -5.73 2.65; C -4.04 4.33 2.60; Si 4.61 -4.51 -0.74; C -2.62 -0.40 5.93; Si -3.38 5.52 -0.93; C 2.24 -1.46 5.98; Ni 3.37 -5.02 -2.68; C -1.97 2.42 5.94; C 2.89 1.36 5.96; C -5.74 2.48 2.59; Ni -4.11 3.35 -4.30; C -1.89 -2.78 5.94; C 0.78 3.30 5.93; C 4.05 -4.85 2.64; C 0.54 -3.31 5.97; C -2.94 -1.81 5.93; C 1.92 -2.87 5.98; Ni 3.44 0.59 -5.99; Ni -1.70 6.23 -2.55; C 5.75 -2.99 2.63; C -3.67 0.57 5.93; Si -2.50 2.78 -5.92; Si 2.58 2.79 -5.94; C 3.61 -1.02 5.98; C -3.34 1.98 5.93; C -2.34 6.18 2.59; Si 2.56 -2.82 -6.00; C -5.42 3.89 2.60; C 3.94 0.39 5.97; Si 4.35 -3.75 -4.32; C -1.64 3.83 5.94; Si 1.79 -5.59 -4.30; C -0.27 4.27 5.93; C -3.72 5.74 2.60; Ni -4.19 1.27 -5.92; Si -5.08 4.64 -2.68; Ni 0.88 -4.31 -6.00; Si -5.82 1.85 -4.25; C 5.43 -4.40 2.63; Si 0.04 4.64 -5.92; C 2.35 -6.70 2.63; C 0.22 -4.72 5.98; C 2.97 -3.84 5.98; Si -3.24 5.56 -4.29; C 3.73 -6.26 2.62; Ni 6.05 -2.24 -4.33; C -5.04 0.13 5.93; Ni 5.96 -4.28 -2.69; C 4.67 -1.99 5.97; Si 1.84 -0.01 -7.63; Ni 3.64 -6.89 -1.00; Si -0.70 1.87 -7.61; Si 5.11 -0.94 -5.98; Ni -1.57 -1.50 -7.62; C -4.40 2.95 5.94; C 7.12 -2.55 2.62; Ni 0.98 -2.19 -7.64; C -2.70 4.80 5.93; C 4.34 -3.40 5.97; Si -3.25 0.01 -7.59; C -2.02 7.59 2.60; C 1.27 -5.69 5.98; Ni 0.99 3.37 -7.60; C 2.64 -5.25 5.97; C -4.07 4.36 5.94; Si -0.71 -3.69 -7.63; Ni 3.42 -5.01 -5.99; Ni 3.52 -1.53 -7.63; C -6.10 1.10 5.93; C 6.04 -1.55 5.97; C -5.77 2.51 5.94; Ni -1.65 6.13 -5.95; Ni -1.56 4.04 -7.60; C -2.37 6.21 5.94; Ni -6.70 4.02 -4.31; Si -5.08 4.62 -5.95; C 5.40 -4.37 5.96; Si -2.59 8.43 -2.53; Ni -4.11 3.35 -7.60; Si 0.02 -0.92 -9.30; C 3.70 -6.22 5.97; Ni 0.89 1.27 -9.27; Ni -1.66 0.59 -9.25; Si 4.39 -3.72 -7.63; Ni 1.27 -0.28 9.47; C 7.10 -2.52 5.96; Ni -1.28 -0.95 9.48; Si 1.84 -5.60 -7.64; Si -2.09 1.17 9.40; Si 0.44 -2.40 9.41; C 5.07 -5.78 5.96; Si -5.79 1.84 -7.60; C 6.77 -3.93 5.95; Ni 3.44 0.58 -9.26; Si 0.46 3.16 9.40; Si 2.99 1.16 9.40; Si -3.25 5.53 -7.61; Ni -4.21 6.80 -5.97; Ni 6.08 -2.22 -7.63; Si -2.52 2.78 -9.28; Si 2.57 2.78 -9.29; Si 2.57 -2.80 -9.30; Ni -3.82 -0.27 9.47; Ni -4.20 1.27 -9.25; C 3.37 -7.63 5.96; Ni 0.89 -4.30 -9.27; Ni 3.81 -0.96 9.48; Si 0.04 4.63 -9.28; Si -2.52 8.31 -5.96; Ni -1.28 4.59 9.48; Si 5.12 -0.93 -9.30; Si 2.99 -4.40 9.41; Ni -6.66 4.02 -7.62; Si -4.65 3.15 9.41; Ni 3.44 -4.99 -9.27; Si 1.86 0.00 -10.95; Si -0.69 1.85 -10.95; Ni -1.58 -1.52 -10.94; Si 5.54 -2.40 9.41; Ni 0.97 -2.19 -10.94; Ni 1.26 -5.84 9.49; Ni -1.65 6.13 -9.26; Si -3.24 0.01 -10.95; Ni 0.98 3.38 -10.94; Ni -3.82 5.27 9.49; Si -5.06 4.61 -9.29; Si -0.70 -3.71 -10.95; Ni 3.52 -1.53 -10.94; Si -2.09 6.71 9.41; Ni -1.56 4.03 -10.94; Ni 3.82 -6.52 9.48; Ni -4.12 3.36 -10.94; Ni -4.20 6.81 -9.26; Si 4.41 -3.72 -10.95; Si 1.86 -5.57 -10.96; Si -5.78 1.83 -10.95; Si -3.23 5.54 -10.95; Ni 6.07 -2.20 -10.94; Si -2.52 8.31 -9.29; Ni -6.67 4.02 -10.94"}, "run_times": ["r²SCAN+rVV10 stresses of the perfect crystal, for its lattice, in the DFT code (8 atoms): 113 s on 16 vCPUs (AMD EPYC).", "relaxations with the learned potential PET-MAD, which propose the guest's sites, 3 runs (96 to 214 atoms): 116 to 828 s each on 16 vCPUs (AMD EPYC, Intel Xeon).", "r²SCAN+rVV10 relaxation, 16 runs (96 to 214 atoms): 108 to 1,252 s each on 8 vCPUs (AMD EPYC, AMD EPYC 9755, Intel Xeon).", "r²SCAN+rVV10 single point, with a search for lower electronic states, in the DFT code, 2 runs (96 atoms): 364 to 674 s each on 8 vCPUs (AMD EPYC).", "rev-vdW-DF2 stresses of the perfect crystal, for its lattice, in the DFT code (8 atoms): 86 s on 16 vCPUs (AMD EPYC).", "rev-vdW-DF2 single point, with a search for lower electronic states, in the DFT code, 2 runs (96 atoms): 274 to 314 s each on 8 vCPUs (AMD EPYC, AMD EPYC 9755).", "RPBE+D4 stresses of the perfect crystal, for its lattice, in the DFT code (8 atoms): 76 s on 16 vCPUs (AMD EPYC).", "RPBE+D4 single point, with a search for lower electronic states, in the DFT code, 2 runs (96 atoms): 195 to 234 s each on 8 vCPUs (AMD EPYC, AMD EPYC 9755).", "r²SCAN+rVV10 single point, with a search for lower electronic states, in the DFT code, 8 runs (214 atoms): 601 to 1,581 s each on 16 vCPUs (AMD EPYC, Intel Xeon).", "rev-vdW-DF2 single point, with a search for lower electronic states, in the DFT code (214 atoms): 556 s on 16 vCPUs (Intel Xeon).", "rev-vdW-DF2 single point, with a search for lower electronic states, in the DFT code, 2 runs (214 atoms): 20 to 29 s each on one H200.", "RPBE+D4 single point, with a search for lower electronic states, in the DFT code (214 atoms): 794 s on 16 vCPUs (Intel Xeon).", "RPBE+D4 single point, with a search for lower electronic states, in the DFT code, 2 runs (214 atoms): 21 to 37 s each on one H200.", "r²SCAN+rVV10 relaxation (214 atoms): 27 s on one H200.", "r²SCAN+rVV10 relaxation, 15 runs (214 atoms): 20 to 54 s each on one H100.", "r²SCAN+rVV10 single point, with a search for lower electronic states, in the DFT code (214 atoms): 59 s on one H200.", "r²SCAN+rVV10 single point, with a search for lower electronic states, in the DFT code, 3 runs (214 atoms): 74 to 82 s each on one H100.", "rev-vdW-DF2 single point, with a search for lower electronic states, in the DFT code, 2 runs (214 atoms): 28 to 34 s each on one H100.", "RPBE+D4 single point, with a search for lower electronic states, in the DFT code, 2 runs (214 atoms): 28 to 34 s each on one H100."]}